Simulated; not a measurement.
{"step": "CH2CHCC* → CHCHCC* + H*", "face": "Ru(10-15)", "about": "Part of a network of reactions for the thermal atomic layer deposition of Ru on itself. The slab was cut from the crystal at rev-vdW-DF2's lattice (a = 2.711, c = 4.276 Å), and is 7.2 Å thick, with its lowest 50% of atoms held. It has narrow (0001) terraces, between steps of both close-packed sorts. In rev-vdW-DF2's tests of this slab with Cl, CO and an adatom, a finer k-mesh than the energies' moved an energy of adsorption by up to 0.01 eV (0.6%), a wider cell (where the site was the same) by 0.01 eV (0.6%), and more held layers by 0.13 eV (7.0%), where the percentages are of those energies' mean size.", "method": "Plane-wave PAW DFT in our DFT code. rev-vdW-DF2 made the structures and vibrations, from starts that learned potentials proposed, and r²SCAN+rVV10, optB88-vdW and RPBE are single points on those structures. optB88-vdW is close kin to rev-vdW-DF2, so their agreement shows little, and RPBE has no dispersion, so it binds large fragments too weakly. A star marks what is adsorbed. Each fragment is alone in its cell on a clean face, where a film that grows is crowded and rough. Energies are electronic, with no zero-point energy unless they say so. The slab is Ru80, with its lowest 40 atoms held, in a cell of 1.35 nm² by 22.5 Å, with a dipole correction. Its k-mesh is 2×2 shifted for structures and 3×3 for energies, which are extrapolated from a Gaussian smearing of 0.2 eV. Each energy had a search for lower electronic states. rev-vdW-DF2's also tested for a magnet, and the other methods have spin only where it found one. Wavenumbers are with the slab held still, so by the reduced mass the stretch of a bond to one of its atoms is too low, by up to about half where that atom is much the lighter. Reactants and products are each at their lowest found, and apart, from runs that aren't among those timed here. Atoms count as bonded within 1.22 times the sum of their covalent radii plus 0.1 Å, and hollows of different stacking aren't told apart.", "search": "The learned potential PET-MAD began 18 scans and 40 guesses with the bonds half made, and refined the lowest, which it also tried at 24 other places. Another learned potential climbed from 32 copies of the lowest tops. DFT tried 3 of the lowest paths, and a lower one may exist. Moves between sites and conformers are taken to be faster than the step. One calculator jumped between all these structures, which is the likely cause of any warning on its trajectory's energy.", "known_errors": ["Against 15 barriers of small molecules on Ru, Rh, Ir and NiAl, derived from measurements (three are those of functionals that match molecular beams, one of them RPBE), the mean absolute error was 0.41 eV (46% of the mean size) in rev-vdW-DF2, 0.50 (55%) in r²SCAN+rVV10, 0.35 (39%) in optB88-vdW and 0.16 (18%) in RPBE. On average rev-vdW-DF2 put the 7 from the gas 0.56 eV (77%) too low, the 5 splittings on the surface 0.29 eV (31%) too low and the 3 recombinations 0.28 eV (22%) too high. In rev-vdW-DF2, 29 differences between them of over 0.2 eV (0.87 on average) were 58% off, and 86% had the right sign. So rev-vdW-DF2 missed our pass mark (0.2 eV and 25%, with differences under 50% off and 85% right in sign). RPBE met it. Trends between faces are barely tested. No measured case had a halogen, a precursor or a large ligand, or was on Mo or a silicide.", "A random 162 steps were searched again on PET-MAD alone, about three times as hard and from another seed. In rev-vdW-DF2 its top was over 0.1 eV lower (about 14% of a typical barrier) in 24, and that much higher in 11. Only 10 of the lower ones were converged saddles that lead to the products, and those were at most 0.5 eV lower.", "As a test of the program alone, VASP made r²SCAN+rVV10 single points on the same structures for 1099 steps of smaller fragments without spin. Its barriers differed from our DFT code's by a mean 0.004 eV (0.6% of their mean size), and by at most 0.03."], "outcome": "The top is a saddle that was converged on DFT's forces, with a negative curvature along its mode. DFT relaxations from its two sides gave the structures before and after it. Those could stop at 0.05 eV/Å, so either may be a shelf and no true minimum.", "top_above_the_reactants_eV": {"rev-vdW-DF2": 0.62, "r²SCAN+rVV10": 0.58, "optB88-vdW": 0.73, "RPBE": 0.81, "range": "0.23 eV, 34% of their mean size (0.15 eV without RPBE)"}, "reaction_energy_eV": {"rev-vdW-DF2": 0.03, "r²SCAN+rVV10": -0.05, "optB88-vdW": 0.09, "RPBE": 0.15, "range": "0.20 eV, of values near zero (0.14 eV without RPBE)", "signs": "differ"}, "rates": {"about": "By transition-state theory, at kT/h over the highest in free energy of the top and the two sides, with no tunnelling, diffusion or count of equivalent paths. Where two fragments meet, a constant is per site, and is to be multiplied by both coverages. The adsorbate's atoms vibrate harmonically on a rigid slab, with imaginary modes and those under 50 cm⁻¹ raised to that, which understates the entropy of what is loosely bound.", "°C": [200, 300, 400], "forward": {"rev-vdW-DF2_zero_point_change_to_the_top_eV": -0.18, "rev-vdW-DF2_prefactor_over_the_top_at_300_°C_per_s": "7.0e+12", "log10_rate_constant_per_s": {"rev-vdW-DF2": [8.1, 9.0, 9.6], "r²SCAN+rVV10": [8.5, 9.3, 9.9], "optB88-vdW": [7.0, 8.1, 8.8], "RPBE": [6.1, 7.4, 8.2], "range": [2.4, 1.9, 1.7], "range_without_RPBE": [1.5, 1.2, 1.1]}}, "backward": {"rev-vdW-DF2_zero_point_change_to_the_top_eV": -0.03, "rev-vdW-DF2_prefactor_over_the_top_at_300_°C_per_s": "7.7e+12", "log10_rate_constant_per_s": {"rev-vdW-DF2": [6.9, 8.0, 8.7], "r²SCAN+rVV10": [6.4, 7.6, 8.4], "optB88-vdW": [6.4, 7.6, 8.4], "RPBE": [6.2, 7.4, 8.3], "range": [0.7, 0.6, 0.4], "range_without_RPBE": [0.5, 0.4, 0.3]}}}, "in_rev-vdW-DF2": {"apart": {"CH2CHCC*": "C to 3 Ru; C to 2 Ru; C to 1 Ru (×2)", "CHCHCC*": "C to 3 Ru; C to 2 Ru (×2); C to 1 Ru", "H*": "H to 2 Ru"}, "along_the_path": {"before": {"eV_against_the_top_on_the_structures_mesh": -0.38, "parting_C5–H6_Å": 1.13, "bonded": "C to 3 Ru; C to 2 Ru (×2); C to 1 Ru"}, "top": {"eV_against_the_top_on_the_structures_mesh": 0.0, "parting_C5–H6_Å": 1.57, "bonded": "C to 3 Ru; C to 2 Ru (×2); C to 1 Ru; H to 1 Ru"}, "after": {"eV_against_the_top_on_the_structures_mesh": -0.55, "parting_C5–H6_Å": 2.69, "bonded": "C to 3 Ru; C to 2 Ru (×2); C to 1 Ru; H to 2 Ru"}}, "at_the_top": {"bonds_to_the_slab_Å": {"C1–Ru(s)": [2.01, 2.03, 2.15], "C2–Ru(s)": [2.11, 2.13], "C3–Ru(s)": [2.29], "C5–Ru(s)": [2.05, 2.31], "H6–Ru(s)": [1.77]}, "own_bonds_Å": {"C1–C2": 1.38, "C2–C3": 1.41, "C3–H4": 1.1, "C3–C5": 1.42, "C5–H7": 1.1}, "bader_charge_e": -1.0, "bader_charges_e": {"C1": -0.44, "C2": -0.32, "C3": -0.03, "H4": 0.07, "C5": -0.29, "H6": -0.04, "H7": 0.06}, "work_function_eV": {"clean": 4.87, "with_it": 4.56}, "d_band_centre_of_the_bonded_atoms_when_clean_eV": -1.45, "largest_move_of_a_slab_atom_Å": 0.16, "wavenumbers_cm-1": "941i 165 244 269 337 412 445 457 489 584 672 765 869 911 1089 1198 1292 1435 1490 2962 3021", "structure_Å": "C1 0.00 0.00 0.02; C2 0.67 1.10 0.52; C3 1.08 1.87 1.63; H4 1.10 1.42 2.63; C5 1.63 3.17 1.46; H6 0.63 3.97 0.54; H7 1.95 3.68 2.38; Ru(s) 0.24 1.52 -1.50; Ru(s) 0.56 -1.27 -1.47; Ru(s) -1.90 -0.13 -0.64; Ru(s) 2.63 1.73 -0.05; Ru(s) 2.23 4.40 -0.08"}}, "run_times": ["a search for a fragment's poses with the learned potential PET-MAD (87 atoms): 521 s on 16 vCPUs (AMD EPYC).", "a search for a step's saddles with the learned potential PET-MAD (87 atoms): 847 s on 16 vCPUs (AMD EPYC).", "rev-vdW-DF2 search for a saddle and its ends in our DFT code, with the learned potential PET-MAD choosing the steps (87 atoms): 1,053 s on 16 vCPUs (AMD EPYC).", "rev-vdW-DF2 relaxation of a slab in our DFT code (80 atoms): 45 s on 16 vCPUs (AMD EPYC).", "rev-vdW-DF2 single point on a slab in our DFT code, with a search for lower electronic states, 3 runs (80 to 87 atoms): 29 to 482 s each on 16 vCPUs (AMD EPYC).", "r²SCAN+rVV10 single point on a slab in our DFT code, with a search for lower electronic states, 2 runs (80 to 87 atoms): 156 to 241 s each on 16 vCPUs (AMD EPYC).", "optB88-vdW single point on a slab in our DFT code, with a search for lower electronic states, 2 runs (80 to 87 atoms): 54 to 98 s each on 16 vCPUs (AMD EPYC, Intel Xeon).", "RPBE single point on a slab in our DFT code, with a search for lower electronic states, 2 runs (80 to 87 atoms): 37 to 67 s each on 16 vCPUs (AMD EPYC).", "searches for saddles and their ends with a learned potential, and not DFT (87 atoms): 15 s on one shared H100.", "rev-vdW-DF2 force constants of an adsorbate by finite differences in our DFT code, 2 runs (87 atoms): 493 to 515 s each on 16 vCPUs (AMD EPYC)."]}